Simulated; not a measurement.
{"formula": "CuAl2Si2O7F2", "space_group": "Pnma", "property": "vacancy", "of": {"defect": "Si vacancy", "ends_as": "Cu on Si's site, 4.7 Å from a vacancy of Cu", "charge": 0}, "method": {"name": "r²SCAN supercell, relaxed in a fixed cell", "program": "dft", "known_error": "In 25 pure metals the vacancy's energy was 0.3 eV from the measured one on average and up to 1.1 eV off, and five vacancies other than O's in compounds with a gap were 0.2 to 1.1 eV too low; no alloy or metallic compound was checked, and of magnetic compounds only two oxides, whose O vacancies were 0.3 and 0.9 eV too high."}, "notes": ["Those differ slightly, which adds to the error of any difference between the runs, and can by itself fail a check.", "It is in an antiferromagnetic supercell of 112 atoms that repeats every 9.5 Å.", "In the compound the chemical potential of Si is at most its element's, and wherever it is lower, the vacancy costs less by as much.", "Only the neutral defect was calculated, though in a crystal with a gap a charged one may cost less.", "The remaining notes are on the crystal's structure and ground state.", "r²SCAN can choose the wrong magnetic order, or give one to a crystal that really has none."], "caution": "Some of these results are doubtful; see the notes after them.", "values": {"formation_energy_with_its_atom_put_in_its_element_eV": 14.27, "the_same_with_no_atom_moved_eV": 15.47, "element_as": "Si (space group Fd-3m)", "change_of_net_moment_muB": null}, "structure": {"cell": {"a": 8.866, "b": 14.056, "c": 4.757}, "sites": [["Cu", "4c", 0.1449, 0.25, 0.1381], ["Al", "8d", 0.1312, 0.0498, 0.0957], ["Si", "8d", 0.0616, 0.6464, 0.4044], ["O", "4c", 0.4753, 0.25, 0.7564], ["O", "8d", 0.0134, 0.5582, 0.2001], ["O", "8d", 0.0343, 0.1438, 0.3043], ["O", "8d", 0.2425, 0.6464, 0.4666], ["F", "8d", 0.2463, 0.5316, 0.8952]], "relaxed_in": "r²SCAN", "starting_structure": "a calculated one from the Materials Project"}, "ground_state": {"method": "r²SCAN", "program": "dft", "energy_above_hull_meV_per_atom": 7, "magnetic_order": "antiferromagnetic"}, "notes_on_the_results": {"notes": ["Relaxing moves the nearest atoms: 4 O by 0.18 Å outwards on average. One Cu atom moves into the empty site and leaves its own, so the defect is an antisite, 4.7 Å from a vacancy of Cu. The distances that shorten by 0.4 Å or more, to under 3.6 Å, are 1 Cu–O from 4.86 to 1.80 Å, 1 Cu–O from 6.28 to 1.80 Å, 1 Cu–O from 4.32 to 1.83 Å, 1 Cu–O from 4.15 to 1.85 Å, 1 Cu–Si from 4.71 to 2.92 Å, 1 Cu–Cu from 4.76 to 3.22 Å and 13 more, which may include new bonds.", "It has a net moment of 2.24 μB. This cell's electrons don't divide between the spins in whole numbers, as a lone defect's would, so its moment is unsure. The crystal's gap in r²SCAN is 2.14 eV, and the vacancy leaves 8.0 empty states in it, about 0.6 eV above the valence band (from 0.0 to 1.0 eV in this cell). Further empty levels lie down to about 0.2 eV under the conduction band.", "Many real oxides, nitrides and halides trap a hole on one or two anions beside a cation's vacancy, and a functional without exact exchange tends to spread it. So such a vacancy's empty levels may lie much deeper in the gap, and nothing here shows that it is a shallow acceptor.", "A learned potential (PET-OMat) gave DFT its first guess. It also pushed the atoms around this vacancy to look for other minima, and the lowest that it reached in that way led DFT to a higher form. Ten further starting structures for DFT had a new bond or two between the vacancy's anions, or one anion moved into the empty site. Those gave no clearly lower form. The potential also relaxed nearby atoms of other elements into the empty site. Only its lowest result was a further starting structure for DFT, with one Cu moved in from 4.7 Å away, though the nearest Cu lies at 3.2 Å. That led to the lowest form. No run began with a new bond between the anions around the site that the Cu left, which might lower the form with the moved Cu. A form with the site still empty could persist behind a barrier, which wasn't calculated. Such a search can miss a still lower form. Also relaxed: the same site from a starting structure with bonded anions, 0.18 eV higher (its largest move is O's 1.25 Å, its shortest new contact is O–O at 1.34 Å and its highest filled level lies about 0.9 eV above the valence band); the same site from a pushed guess, 0.24 eV higher (its largest move is O's 1.27 Å, its shortest new contact is O–O at 1.35 Å and its highest filled level lies about 0.9 eV above the valence band); the same site from its first guess, 0.27 eV higher (its largest move is Cu's 0.27 Å, its shortest new contact is Cu–O at 1.92 Å and its highest filled level lies about 0.5 eV above the valence band); the same site from a starting structure with bonded anions, 0.53 eV higher; the same site from a starting structure with an anion in the empty site, 0.61 eV higher; the same site from a starting structure with bonded anions, 0.81 eV higher; the same site from a starting structure with an anion in the empty site, 0.84 eV higher; the same site from a starting structure with an anion in the empty site, 1.00 eV higher; the same site from a starting structure with bonded anions, 1.74 eV higher; the same site from a starting structure with bonded anions, 1.87 eV higher. That comparison is only on the relaxation's coarser k-points.", "The remaining notes are on the crystal's structure and ground state.", "Without a U, the gap in r²SCAN of a compound with moments on an open d shell can be several times too narrow."]}, "run_times": {"this_property": ["The learned potential PET-OMat, relaxations of a supercell with a vacancy (111 atoms, 1 defect position): 2.7 min on 16 vCPUs (AMD EPYC).", "r²SCAN relaxation in a fixed cell, 12 runs (111 atoms, 8 k-points, spin-polarised): from 1.7 min (11 steps) to 4.3 min (18 steps) on 16 vCPUs (AMD EPYC), summing to 32 min.", "r²SCAN single point, 4 runs (spin-polarised): from 19 s (56 atoms, 16 k-points) to 2.4 min (111 atoms, 18 k-points) on 16 vCPUs (AMD EPYC), summing to 4.5 min.", "r²SCAN single point (111 atoms, 8 k-points, spin-polarised): 15 min on 32 vCPUs (Intel Xeon).", "r²SCAN relaxation in a fixed cell (111 atoms, 8 k-points, spin-polarised, 21 steps): 70 min on 16 vCPUs (AMD EPYC).", "r²SCAN relaxation in a fixed cell, 3 runs (8 k-points, spin-polarised): from 91 s (112 atoms, 6 steps) to 3.3 min (111 atoms, 3 steps) on 16 vCPUs (Intel Xeon), summing to 7.8 min.", "r²SCAN single point, 3 runs (111 atoms, 8 k-points, spin-polarised): 5.5 to 7.1 min each on 4 vCPUs (Intel Xeon), summing to 19 min.", "r²SCAN single point (111 atoms, 18 k-points, spin-polarised): 8.8 min on 16 vCPUs (Intel Xeon).", "Together these used 43 vCPU-hours.", "Its runs, timed or not, include those on the perfect crystal, but not any shared ones behind its element's energy.", "Besides those, the learned potential PET-OMat, relaxations with an atom of another element moved into the empty site: 26 min on 16 vCPUs (AMD EPYC), for 64 vacancies at once."]}}